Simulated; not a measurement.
{"formula": "KCuCl2F", "space_group": "I4/mcm", "property": "electric field gradients and quadrupole couplings", "method": {"name": "r²SCAN+U (U = 3 eV on Cu)", "program": "dft", "known_error": "In our tests on 74 crystals, none a known magnet or with a U, 83 quadrupole couplings lay typically 10% from the measured ones, but small ones can be far off, and in four salts with nearly degenerate d orbitals Fe's Mössbauer splittings were mostly 1.6 to 3 times too large."}, "notes": ["The gradients are for atoms at rest. Vzz is the tensor's principal value of largest size. A coupling is the size of eQVzz/h, for the isotope's tabulated quadrupole moment Q (Stone, IAEA, INDC(NDS)-0833, 2021).", "The gradients are those of the magnetic state, whose order, uneven filling of the orbitals or slight distortion can give a site a gradient or an asymmetry that the structure's symmetry forbids. Where it makes a site's atoms differ, the largest is given. An NQR line leaves out the hyperfine field of that order, which would split it.", "The remaining notes are on the crystal's structure and ground state.", "In our tests on five chlorides and bromides, the gap in r²SCAN with a U was up to 1.5 eV too narrow. We have tested no fluoride, whose gap may be several eV too narrow.", "r²SCAN+U can choose the wrong magnetic order, or give one to a crystal that really has none."], "caution": "The crystal's structure or ground state is in some doubt; see the notes after the results.", "values": {"sites": {"K": {"Vzz_1e21_V_per_m2": 0.63, "asymmetry": 0.0, "isotope": "39K", "quadrupole_coupling_size_MHz": 0.924, "highest_NQR_line_MHz": 0.462}, "Cu": {"Vzz_1e21_V_per_m2": -15.5, "asymmetry": 0.5, "Vzz_axis": "at right angles to c", "isotope": "63Cu", "quadrupole_coupling_size_MHz": 82.6, "highest_NQR_line_MHz": 43.0}, "Cl": {"Vzz_1e21_V_per_m2": 13.2, "asymmetry": 0.32, "isotope": "35Cl", "quadrupole_coupling_size_MHz": 26.2, "highest_NQR_line_MHz": 13.3}, "F": {"Vzz_1e21_V_per_m2": 18.0, "asymmetry": 0.0}}}, "structure": {"cell": {"a": 7.246, "c": 7.715}, "sites": [["K", "4a", 0, 0, 0.25], ["Cu", "4d", 0, 0.5, 0], ["Cl", "8h", 0.2212, 0.7212, 0], ["F", "4b", 0, 0.5, 0.25]], "relaxed_in": "r²SCAN+U (U = 3 eV on Cu)", "starting_structure": "a calculated one, made by putting other elements into a structure from the Materials Project or the Crystallography Open Database and relaxing it with the learned potential PET-OMat"}, "ground_state": {"method": "r²SCAN+U", "program": "dft", "energy_above_hull_meV_per_atom": 30, "magnetic_order": "antiferromagnetic"}, "notes_on_the_results": {"notes": ["By Löwdin's projections, Cu's d orbitals hold 9.28 electrons, and dxy + dx²−y² − (dxz + dyz)/2 − dz² is −0.63, with z along the axis of Vzz. These counts move charge from anions to cations, so they compare only between sites with like neighbours, and to about 0.03 electron. A positive imbalance makes Vzz more positive, but uneven p orbitals, which aren't counted, often outweigh it.", "The remaining notes are on the crystal's structure and ground state.", "The electrons with a U may settle in several states, and this is the lowest that a search found in this cell."]}, "run_times": {"this_property": ["r²SCAN+U single point with electric field gradients (20 atoms, 5×5×5 k-mesh, spin-polarised): 21 s on 16 vCPUs (Intel Xeon).", "r²SCAN+U single point (20 atoms, 5×5×5 k-mesh, spin-polarised): 26 s on 16 vCPUs (Intel Xeon).", "Together these used 13 vCPU-minutes."]}}